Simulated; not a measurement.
{"formula": "K4U3O8(AsO4)2", "space_group": "P2_1/c", "property": "band gap", "method": {"name": "HSE06, without phonons or spin–orbit coupling, but for the values that name the coupling", "program": "dft", "known_error": ""}, "notes": ["The change that spin–orbit coupling makes to the gap is from HSE06 made self-consistent with it.", "HSE06's band edges weren't searched for again with the coupling, so its gap with that may really be narrower.", "Coordinates of k are in the reciprocal axes of the conventional cell."], "caution": "The crystal's structure or ground state is in some doubt; see the notes after the results.", "structure": {"cell": {"a": 6.822, "b": 17.425, "c": 7.128, "beta": 99.15}, "sites": [["K", "4e", 0.3301, 0.1979, 0.2257], ["K", "4e", 0.4629, 0.0516, 0.7428], ["U", "2a", 0, 0, 0], ["U", "4e", 0.0714, 0.603, 0.0172], ["As", "4e", 0.2023, 0.6811, 0.5304], ["O", "4e", 0.0214, 0.003, 0.6864], ["O", "4e", 0.0819, 0.7351, 0.0284], ["O", "4e", 0.0823, 0.6272, 0.3459], ["O", "4e", 0.1404, 0.6209, 0.7009], ["O", "4e", 0.1936, 0.126, 0.5189], ["O", "4e", 0.2548, 0.0348, 0.0444], ["O", "4e", 0.3396, 0.5856, 0.0675], ["O", "4e", 0.4458, 0.6891, 0.5445]], "relaxed_in": "r²SCAN", "starting_structure": "a measured one from the Crystallography Open Database"}, "values": {"band_gap_eV": 4.0, "gap_type": "direct", "valence_top_at": "zone-boundary point k = (0, 0.5, 0.5)", "conduction_bottom_at": "zone-boundary point k = (0, 0.5, 0.5)", "least_direct_gap_eV": 4.0, "band_gap_with_spin_orbit_eV": 3.58, "gap_type_with_spin_orbit": "indirect", "least_direct_gap_with_spin_orbit_eV": 3.62}, "ground_state": {"method": "r²SCAN", "program": "dft", "energy_above_hull_meV_per_atom": 0, "band_gap_eV": 2.27, "band_gap_with_spin_orbit_eV": 1.89, "magnetic_order": "none"}, "notes_on_the_results": {"notes": ["The valence bands are as high at the zone-boundary point k = (0, 0, 0.5), to within 0.01 eV.", "The conduction bands are as low at the zone-boundary point k = (0.5, 0.5, −0.5), to within 0.01 eV.", "A uranyl group also absorbs light from about 2.5 eV (Skrodzki et al., 2018, Sci. Rep. 8, 11629), by an excitation within the group, which a band gap leaves out.", "The remaining notes are on the crystal's structure and ground state.", "The ground state's band edges weren't searched for again with spin–orbit coupling, so its gap with that may be too wide."]}, "run_times": {"this_property": ["HSE06 single point with band energies, 2 runs (50 atoms): 3.5 min (6 k-points, bands at 3 k-points) and 8.3 min (12 k-points, bands at 6 k-points) on 32 vCPUs (AMD EPYC).", "HSE06+SOC single point with band energies (50 atoms, 6 k-points, bands at 3 k-points): 33 min on 32 vCPUs (Intel Xeon).", "Together these used 24 vCPU-hours."]}}